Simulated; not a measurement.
{"material": "amorphous Al₀.₈Sc₀.₂O₁.₅ on InP", "family": "amorphous insulators on silicon, germanium and other cubic channels", "design": {"channel": "InP", "host": "Al", "guest": "Sc", "share": 0.2, "nitrogen": 0}, "what": "one periodic stack of amorphous Al₀.₈Sc₀.₂O₁.₅ and InP(001), with two interfaces", "formula": "Al53In48Sc13O111P40", "method": "A stack is periodic, with two abrupt interfaces on InP(001), and has no native oxide, interlayer, hydrogen or fixed charge. Both of the channel's faces end in In. The insulator has just enough extra anions to take the electrons of the faces' cut bonds. The insulator was melted and quenched between the faces by the learned potential PET-MAD, with every mass set to 25 u, under restraints that keep the channel whole, its back bonds free of anions, the anions apart and the film unpolarised. Then r²SCAN relaxed it for up to about eight steps at one k-point, with the channel's inner planes held, and lined up the two sides by the potentials at their atoms. The insulator's edges are medians over 6 cells of the glass alone, which PET-MAD quenched and r²SCAN relaxed. They are from PBE0 with 1/ε∞ of exact exchange, in one snapshot of PET-MAD's zero-point and 300 K vibrations. The channel's edges are HSE06's at r²SCAN's lattice, with the valence edge raised as spin–orbit coupling raises r²SCAN's. The code is our DFT code, but for the channel's lattice and spin–orbit shift and the glass's ε∞, which are VASP's.", "check_against_measurements": {"summary": "This method failed its check, against internal photoemission from one group on 12 channels and photoemission from seven groups on silicon. Between channels, a change in the insulator's conduction edge over the channel's valence edge was 0.68 eV off (root mean square), where 0.5 was allowed and predicting no change gives 0.70. A change of insulator was 0.69 eV off for electrons, against 0.64, and 0.87 for holes, against 0.92. Without silica, both were about twice as far off as predicting no change. Against internal photoemission, the conduction edges of insulators other than silica lay 0.5 eV too low on silicon, on average, and 0.5 eV too high on germanium. Barriers for holes were 0.7 eV too high on average, and Al₂O₃'s and HfO₂'s on silicon 0.9 to 2.3 eV too high. Nine of the alloy channels weren't compared, SiGe among them. The channel's gap, which the barrier for electrons subtracts, is unchecked, as are the density, the permittivity and the bonds.", "properties": {}}, "caveats": ["The potential feels no long-range field, and it sets where the ions near the interface end up, and so the interface's dipole. Melting eight pairs again in r²SCAN moved their mean barriers by up to 0.7 eV, and the standard errors leave that out.", "A stack has a gap if r²SCAN gives it over 0.3 eV at its one k-point. The others are averaged in, and the mean is unsound if they are the majority.", "By our own rule, a cell is partly crystallised if its cations' strongest Bragg peak is over half a perfect crystal's. Glassy ones have 0.15 to 0.4 of it, and some lie between.", "The hybrid's gaps of these glasses can miss those of real films by about 2 eV either way. Silica's is 9.9 eV against a measured 8.9 (Afanas'ev and Stesmans, 2000)."], "against_photoemission": "This very pair wasn't compared. In the check's Al₂O₃ on InP, the insulator's conduction edge over the channel's valence edge is within 0.1 eV of one group's measured value, and the barrier for holes is 1.08 eV above what follows from that group's gap of the insulator. This design may miss by another amount.", "this_stack": {"electron_barrier_ev": 3.328, "hole_barrier_ev": 2.324, "r2scan_gap_at_one_k_point_ev": 1.822}, "mean_of_all_stacks": {"electron_barrier_ev": 2.96, "hole_barrier_ev": 2.693, "percent_with_a_gap": 100.0}, "partly_crystallised": false, "strongest_bragg_peak_of_the_cations": 0.171, "mean_atom_of_the_channel_faces": {"bonds_to_insulator_anions": 2.188, "bonds_to_insulator_cations": 0.5, "bonds_along_the_face": 0.0, "share_with_under_four_bonds": 0.0}, "largest_force_left_ev_angstrom": 0.095, "quench_ps": 13.8, "structure_from_learned_potential": {"lattice_angstrom": [[11.81, 0.0, 0.0], [0.0, 11.81, 0.0], [0.0, 0.0, 31.859]], "sites_fractional": [["In", 0.058, 0.0435, 0.4638], ["In", 0.2824, 0.2813, 0.4604], ["In", 0.0317, 0.4965, 0.4599], ["In", 0.244, 0.7385, 0.4695], ["In", 0.5353, 0.023, 0.4602], ["In", 0.7408, 0.252, 0.4704], ["In", 0.5167, 0.5162, 0.4567], ["In", 0.7346, 0.722, 0.4644], ["P", 0.1407, 0.3757, 0.4105], ["P", 0.3887, 0.1311, 0.4169], ["P", 0.1386, 0.8794, 0.4195], ["P", 0.3792, 0.6393, 0.4175], ["P", 0.6432, 0.38, 0.4167], ["P", 0.8847, 0.1331, 0.4238], ["P", 0.6349, 0.8716, 0.418], ["P", 0.8856, 0.621, 0.4209], ["In", 0.0004, 0.2512, 0.371], ["In", 0.2594, 0.005, 0.3713], ["In", 0.0056, 0.7578, 0.3728], ["In", 0.2601, 0.5109, 0.3691], ["In", 0.5085, 0.2577, 0.3707], ["In", 0.7609, 0.0067, 0.3731], ["In", 0.5042, 0.7588, 0.37], ["In", 0.7618, 0.5057, 0.3701], ["P", 0.125, 0.125, 0.3243], ["P", 0.375, 0.375, 0.3243], ["P", 0.125, 0.625, 0.3243], ["P", 0.375, 0.875, 0.3243], ["P", 0.625, 0.125, 0.3243], ["P", 0.875, 0.375, 0.3243], ["P", 0.625, 0.625, 0.3243], ["P", 0.875, 0.875, 0.3243], ["In", 0.0, 0.0, 0.278], ["In", 0.25, 0.25, 0.278], ["In", 0.0, 0.5, 0.278], ["In", 0.25, 0.75, 0.278], ["In", 0.5, 0.0, 0.278], ["In", 0.75, 0.25, 0.278], ["In", 0.5, 0.5, 0.278], ["In", 0.75, 0.75, 0.278], ["P", 0.125, 0.375, 0.2317], ["P", 0.375, 0.125, 0.2317], ["P", 0.125, 0.875, 0.2317], ["P", 0.375, 0.625, 0.2317], ["P", 0.625, 0.375, 0.2317], ["P", 0.875, 0.125, 0.2317], ["P", 0.625, 0.875, 0.2317], ["P", 0.875, 0.625, 0.2317], ["In", 0.0, 0.25, 0.1853], ["In", 0.25, 0.0, 0.1853], ["In", 0.0, 0.75, 0.1853], ["In", 0.25, 0.5, 0.1853], ["In", 0.5, 0.25, 0.1853], ["In", 0.75, 0.0, 0.1853], ["In", 0.5, 0.75, 0.1853], ["In", 0.75, 0.5, 0.1853], ["P", 0.125, 0.125, 0.139], ["P", 0.375, 0.375, 0.139], ["P", 0.125, 0.625, 0.139], ["P", 0.375, 0.875, 0.139], ["P", 0.625, 0.125, 0.139], ["P", 0.875, 0.375, 0.139], ["P", 0.625, 0.625, 0.139], ["P", 0.875, 0.875, 0.139], ["In", 0.0035, 0.9975, 0.0903], ["In", 0.2481, 0.2495, 0.0928], ["In", 0.0036, 0.4959, 0.0937], ["In", 0.2447, 0.7551, 0.091], ["In", 0.5044, 0.9985, 0.0914], ["In", 0.7539, 0.2442, 0.0924], ["In", 0.4964, 0.5035, 0.0947], ["In", 0.7505, 0.7493, 0.0908], ["P", 0.1315, 0.3827, 0.0451], ["P", 0.3656, 0.1137, 0.0468], ["P", 0.1123, 0.8657, 0.0397], ["P", 0.3816, 0.6338, 0.0486], ["P", 0.6102, 0.363, 0.0524], ["P", 0.8885, 0.1321, 0.0421], ["P", 0.6336, 0.8789, 0.0409], ["P", 0.8688, 0.6048, 0.0466], ["In", 0.0254, 0.252, 0.9953], ["In", 0.2626, 0.9767, 0.9958], ["In", 0.9975, 0.7073, 0.9971], ["In", 0.2548, 0.519, 0.0014], ["In", 0.4538, 0.2754, 0.0079], ["In", 0.7717, 0.0003, 0.9967], ["In", 0.5088, 0.744, 0.9979], ["In", 0.731, 0.4786, 0.005], ["O", 0.642, 0.2681, 0.7286], ["O", 0.5392, 0.2767, 0.549], ["O", 0.8137, 0.6058, 0.6631], ["O", 0.7293, 0.379, 0.6547], ["Al", 0.9631, 0.3758, 0.7535], ["O", 0.8193, 0.9703, 0.6448], ["Sc", 0.6497, 0.3511, 0.5898], ["Al", 0.1019, 0.2728, 0.5299], ["O", 0.1214, 0.8398, 0.7469], ["O", 0.0793, 0.5697, 0.8906], ["Al", 0.3359, 0.5831, 0.8586], ["Al", 0.6547, 0.2477, 0.9384], ["O", 0.805, 0.9107, 0.9387], ["Sc", 0.9009, 0.4302, 0.5603], ["Sc", 0.4167, 0.1985, 0.6323], ["Al", 0.6354, 0.6033, 0.5569], ["O", 0.6915, 0.6403, 0.889], ["O", 0.8878, 0.7382, 0.8625], ["Al", 0.3693, 0.7813, 0.9221], ["O", 0.2774, 0.7616, 0.7924], ["O", 0.9563, 0.8715, 0.7961], ["Al", 0.093, 0.9491, 0.8779], ["Al", 0.4288, 0.2026, 0.8234], ["O", 0.2915, 0.8137, 0.5243], ["O", 0.9795, 0.2365, 0.7346], ["O", 0.9715, 0.5613, 0.5938], ["Sc", 0.4218, 0.3961, 0.5412], ["Al", 0.696, 0.5108, 0.6785], ["O", 0.7151, 0.1142, 0.9492], ["Sc", 0.7477, 0.2477, 0.8299], ["O", 0.2001, 0.1939, 0.7391], ["Al", 0.1264, 0.5429, 0.7844], ["Al", 0.6973, 0.9974, 0.9129], ["Al", 0.3176, 0.6375, 0.7646], ["Al", 0.5433, 0.4428, 0.8542], ["Al", 0.0858, 0.1256, 0.708], ["Al", 0.8731, 0.606, 0.7156], ["O", 0.0151, 0.8399, 0.6781], ["O", 0.7257, 0.0076, 0.86], ["O", 0.0786, 0.8276, 0.9143], ["O", 0.7957, 0.8077, 0.5122], ["Al", 0.8771, 0.7353, 0.8021], ["O", 0.2651, 0.5515, 0.8108], ["O", 0.0281, 0.9729, 0.5992], ["O", 0.5931, 0.0215, 0.7442], ["Al", 0.4172, 0.3656, 0.9216], ["Al", 0.5537, 0.8421, 0.6089], ["O", 0.1233, 0.6318, 0.6585], ["O", 0.4431, 0.6512, 0.7387], ["O", 0.9741, 0.1721, 0.5356], ["Sc", 0.1782, 0.0503, 0.6296], ["Al", 0.7467, 0.482, 0.785], ["O", 0.1502, 0.5953, 0.4923], ["O", 0.6488, 0.1225, 0.4976], ["O", 0.2558, 0.2053, 0.6427], ["O", 0.9038, 0.6994, 0.9397], ["O", 0.4235, 0.1919, 0.7662], ["O", 0.1185, 0.272, 0.5861], ["O", 0.5106, 0.2559, 0.9465], ["O", 0.4287, 0.0951, 0.6887], ["O", 0.8315, 0.0339, 0.5618], ["O", 0.832, 0.0894, 0.8], ["Al", 0.0213, 0.2745, 0.6294], ["Al", 0.5694, 0.1695, 0.7565], ["Al", 0.1622, 0.2589, 0.7863], ["O", 0.3247, 0.0479, 0.9382], ["Al", 0.8425, 0.6232, 0.8942], ["Al", 0.3295, 0.112, 0.7314], ["O", 0.7549, 0.3471, 0.961], ["O", 0.9901, 0.0237, 0.734], ["O", 0.2027, 0.0208, 0.696], ["O", 0.4905, 0.7038, 0.9325], ["O", 0.2745, 0.2595, 0.8218], ["O", 0.7693, 0.6209, 0.8055], ["O", 0.7475, 0.5238, 0.7311], ["Al", 0.5522, 0.0076, 0.6904], ["O", 0.3711, 0.408, 0.975], ["O", 0.747, 0.8445, 0.8093], ["Al", 0.8504, 0.6342, 0.6105], ["O", 0.0403, 0.1466, 0.6562], ["Al", 0.1377, 0.6818, 0.9161], ["Al", 0.339, 0.7072, 0.5718], ["Al", 0.8501, 0.9558, 0.8292], ["O", 0.0099, 0.3975, 0.5146], ["Sc", 0.3511, 0.9013, 0.8207], ["O", 0.3557, 0.5768, 0.5386], ["O", 0.8963, 0.24, 0.8729], ["O", 0.9801, 0.3463, 0.9418], ["O", 0.2347, 0.3673, 0.5185], ["O", 0.1449, 0.6357, 0.9702], ["Al", 0.1608, 0.5024, 0.6869], ["O", 0.5211, 0.8431, 0.8192], ["O", 0.2928, 0.2641, 0.9131], ["O", 0.0451, 0.9417, 0.5173], ["O", 0.1813, 0.6982, 0.5756], ["O", 0.351, 0.8304, 0.9742], ["O", 0.146, 0.1354, 0.9768], ["Al", 0.0346, 0.2027, 0.8628], ["O", 0.0906, 0.387, 0.6568], ["O", 0.2783, 0.6843, 0.8957], ["Sc", 0.1573, 0.87, 0.5631], ["O", 0.8859, 0.778, 0.6034], ["O", 0.5405, 0.4629, 0.9107], ["Al", 0.9481, 0.1257, 0.7708], ["O", 0.1687, 0.9029, 0.8353], ["Al", 0.1111, 0.5958, 0.605], ["O", 0.1197, 0.0979, 0.8902], ["O", 0.0938, 0.3945, 0.7829], ["O", 0.3621, 0.3513, 0.597], ["O", 0.5618, 0.5653, 0.6683], ["O", 0.4697, 0.0234, 0.5188], ["O", 0.7666, 0.5437, 0.5752], ["O", 0.8751, 0.4758, 0.8921], ["O", 0.6008, 0.1657, 0.8109], ["O", 0.2458, 0.0168, 0.57], ["Al", 0.2184, 0.5152, 0.5329], ["O", 0.1955, 0.87, 0.626], ["Sc", 0.7703, 0.8621, 0.5657], ["O", 0.5381, 0.868, 0.6651], ["O", 0.2027, 0.5661, 0.7363], ["O", 0.6361, 0.6042, 0.9785], ["O", 0.6399, 0.7339, 0.5847], ["O", 0.0532, 0.1697, 0.809], ["O", 0.0465, 0.6627, 0.8014], ["O", 0.8937, 0.2939, 0.6001], ["Sc", 0.437, 0.4867, 0.6337], ["Sc", 0.6286, 0.7095, 0.8311], ["Al", 0.2561, 0.3394, 0.8676], ["Al", 0.977, 0.0301, 0.5524], ["Al", 0.9787, 0.868, 0.735], ["Al", 0.8341, 0.1943, 0.5604], ["O", 0.1828, 0.4808, 0.5857], ["Al", 0.3862, 0.9781, 0.5611], ["O", 0.364, 0.8822, 0.8839], ["O", 0.6426, 0.1099, 0.6633], ["O", 0.9809, 0.505, 0.7258], ["O", 0.1044, 0.3375, 0.8705], ["Al", 0.428, 0.0091, 0.9], ["O", 0.3174, 0.4612, 0.8892], ["O", 0.4572, 0.3199, 0.8579], ["Sc", 0.6224, 0.9735, 0.8081], ["O", 0.8478, 0.3702, 0.7883], ["O", 0.6964, 0.1754, 0.587], ["O", 0.4275, 0.3788, 0.4781], ["O", 0.9443, 0.9551, 0.8736], ["Al", 0.2189, 0.1463, 0.9293], ["O", 0.7012, 0.2889, 0.8885], ["Al", 0.939, 0.8945, 0.635], ["O", 0.4244, 0.8415, 0.582], ["Al", 0.1579, 0.7786, 0.6661], ["Al", 0.6475, 0.2637, 0.6753], ["O", 0.6372, 0.9543, 0.5899], ["O", 0.4174, 0.0678, 0.8482], ["O", 0.8902, 0.7368, 0.7412], ["O", 0.2902, 0.4519, 0.6639], ["O", 0.3311, 0.9809, 0.7615], ["Al", 0.5645, 0.1273, 0.5482], ["O", 0.5565, 0.9715, 0.9203], ["O", 0.1522, 0.1793, 0.488], ["O", 0.4626, 0.086, 0.5906], ["Al", 0.9156, 0.8313, 0.9081], ["Al", 0.0252, 0.4401, 0.8997], ["Al", 0.122, 0.7965, 0.7999], ["O", 0.3918, 0.6532, 0.623], ["O", 0.5485, 0.4899, 0.5754], ["Al", 0.7194, 0.0517, 0.6198], ["Al", 0.8381, 0.3369, 0.9122], ["O", 0.6497, 0.4147, 0.818], ["O", 0.485, 0.5858, 0.8432], ["O", 0.2876, 0.7879, 0.6959], ["Sc", 0.4493, 0.7108, 0.6825], ["O", 0.7813, 0.3178, 0.5312], ["Al", 0.2456, 0.9011, 0.728], ["Al", 0.5898, 0.5966, 0.9263], ["O", 0.5368, 0.3169, 0.6424], ["O", 0.6242, 0.6089, 0.5002], ["Al", 0.2234, 0.3546, 0.6208]]}, "structure_after_r2scan": {"lattice_angstrom": [[11.81, 0.0, 0.0], [0.0, 11.81, 0.0], [0.0, 0.0, 31.859]], "sites_fractional": [["In", 0.0514, 0.043, 0.4637], ["In", 0.2724, 0.2825, 0.4614], ["In", 0.0224, 0.4957, 0.4601], ["In", 0.2372, 0.7367, 0.4705], ["In", 0.5264, 0.0225, 0.461], ["In", 0.7316, 0.2519, 0.471], ["In", 0.5096, 0.5138, 0.4572], ["In", 0.7254, 0.7194, 0.4652], ["P", 0.1339, 0.3763, 0.4105], ["P", 0.3815, 0.1315, 0.4178], ["P", 0.1345, 0.8788, 0.4197], ["P", 0.3741, 0.6389, 0.418], ["P", 0.6369, 0.3796, 0.4166], ["P", 0.8783, 0.1328, 0.4243], ["P", 0.6292, 0.8715, 0.4189], ["P", 0.8787, 0.6213, 0.421], ["In", 0.9969, 0.2484, 0.3713], ["In", 0.2568, 0.0027, 0.3715], ["In", 0.003, 0.7558, 0.3733], ["In", 0.2575, 0.5087, 0.3696], ["In", 0.5044, 0.2545, 0.3711], ["In", 0.758, 0.0043, 0.3737], ["In", 0.5017, 0.7565, 0.3704], ["In", 0.7587, 0.5034, 0.3702], ["P", 0.125, 0.125, 0.3243], ["P", 0.375, 0.375, 0.3243], ["P", 0.125, 0.625, 0.3243], ["P", 0.375, 0.875, 0.3243], ["P", 0.625, 0.125, 0.3243], ["P", 0.875, 0.375, 0.3243], ["P", 0.625, 0.625, 0.3243], ["P", 0.875, 0.875, 0.3243], ["In", 0.0, 0.0, 0.278], ["In", 0.25, 0.25, 0.278], ["In", 0.0, 0.5, 0.278], ["In", 0.25, 0.75, 0.278], ["In", 0.5, 0.0, 0.278], ["In", 0.75, 0.25, 0.278], ["In", 0.5, 0.5, 0.278], ["In", 0.75, 0.75, 0.278], ["P", 0.125, 0.375, 0.2317], ["P", 0.375, 0.125, 0.2317], ["P", 0.125, 0.875, 0.2317], ["P", 0.375, 0.625, 0.2317], ["P", 0.625, 0.375, 0.2317], ["P", 0.875, 0.125, 0.2317], ["P", 0.625, 0.875, 0.2317], ["P", 0.875, 0.625, 0.2317], ["In", 0.0, 0.25, 0.1853], ["In", 0.25, 0.0, 0.1853], ["In", 0.0, 0.75, 0.1853], ["In", 0.25, 0.5, 0.1853], ["In", 0.5, 0.25, 0.1853], ["In", 0.75, 0.0, 0.1853], ["In", 0.5, 0.75, 0.1853], ["In", 0.75, 0.5, 0.1853], ["P", 0.125, 0.125, 0.139], ["P", 0.375, 0.375, 0.139], ["P", 0.125, 0.625, 0.139], ["P", 0.375, 0.875, 0.139], ["P", 0.625, 0.125, 0.139], ["P", 0.875, 0.375, 0.139], ["P", 0.625, 0.625, 0.139], ["P", 0.875, 0.875, 0.139], ["In", 0.0024, 0.9983, 0.0902], ["In", 0.2469, 0.2498, 0.0926], ["In", 0.0019, 0.4973, 0.0936], ["In", 0.2434, 0.7552, 0.0907], ["In", 0.5038, 0.9987, 0.0914], ["In", 0.7522, 0.2452, 0.0925], ["In", 0.4955, 0.504, 0.0945], ["In", 0.7494, 0.7496, 0.0909], ["P", 0.1294, 0.3834, 0.045], ["P", 0.3621, 0.1112, 0.0469], ["P", 0.1081, 0.864, 0.0394], ["P", 0.3796, 0.6334, 0.0481], ["P", 0.6053, 0.3599, 0.0523], ["P", 0.8851, 0.1329, 0.0423], ["P", 0.6313, 0.8782, 0.041], ["P", 0.8638, 0.6031, 0.0465], ["In", 0.0201, 0.2534, 0.9958], ["In", 0.2586, 0.9743, 0.996], ["In", 0.9912, 0.7066, 0.9967], ["In", 0.2507, 0.52, 0.0009], ["In", 0.4471, 0.2741, 0.0078], ["In", 0.7673, 0.0017, 0.9968], ["In", 0.5057, 0.7442, 0.9974], ["In", 0.7253, 0.477, 0.005], ["O", 0.6281, 0.2686, 0.7295], ["O", 0.5256, 0.2769, 0.5503], ["O", 0.7999, 0.605, 0.6633], ["O", 0.7146, 0.3781, 0.6552], ["Al", 0.9532, 0.3741, 0.7529], ["O", 0.8062, 0.974, 0.6451], ["Sc", 0.6353, 0.3514, 0.5913], ["Al", 0.089, 0.2731, 0.5303], ["O", 0.1102, 0.8377, 0.7471], ["O", 0.0707, 0.5679, 0.8909], ["Al", 0.3281, 0.58, 0.8591], ["Al", 0.6463, 0.2457, 0.9385], ["O", 0.7975, 0.9091, 0.9393], ["Sc", 0.8883, 0.4296, 0.5609], ["Sc", 0.402, 0.1988, 0.6327], ["Al", 0.6216, 0.6021, 0.5577], ["O", 0.683, 0.6383, 0.8893], ["O", 0.8768, 0.737, 0.8628], ["Al", 0.3619, 0.7782, 0.9225], ["O", 0.2656, 0.7596, 0.7928], ["O", 0.9462, 0.8687, 0.7964], ["Al", 0.0834, 0.9475, 0.8787], ["Al", 0.4182, 0.2004, 0.8242], ["O", 0.2797, 0.8143, 0.5252], ["O", 0.9693, 0.234, 0.7352], ["O", 0.957, 0.563, 0.5936], ["Sc", 0.4084, 0.3964, 0.5423], ["Al", 0.6828, 0.5103, 0.6791], ["O", 0.7073, 0.1123, 0.9494], ["Sc", 0.7388, 0.2462, 0.83], ["O", 0.189, 0.1923, 0.7399], ["Al", 0.1166, 0.5405, 0.7864], ["Al", 0.6879, 0.9943, 0.9135], ["Al", 0.3048, 0.6351, 0.7652], ["Al", 0.5351, 0.4398, 0.8545], ["Al", 0.0738, 0.1245, 0.7085], ["Al", 0.8626, 0.6037, 0.7151], ["O", 0.0015, 0.841, 0.6782], ["O", 0.715, 0.0001, 0.8605], ["O", 0.0698, 0.8254, 0.9149], ["O", 0.7885, 0.7978, 0.5144], ["Al", 0.8679, 0.7321, 0.8022], ["O", 0.2557, 0.5491, 0.8116], ["O", 0.0128, 0.972, 0.5987], ["O", 0.5801, 0.0204, 0.7446], ["Al", 0.4096, 0.3627, 0.9214], ["Al", 0.54, 0.8406, 0.6097], ["O", 0.1081, 0.6319, 0.6589], ["O", 0.4293, 0.6493, 0.739], ["O", 0.9608, 0.1722, 0.5357], ["Sc", 0.1641, 0.0487, 0.6299], ["Al", 0.7369, 0.4794, 0.7851], ["O", 0.1406, 0.5945, 0.4919], ["O", 0.6365, 0.1242, 0.4981], ["O", 0.2413, 0.2051, 0.6429], ["O", 0.8952, 0.697, 0.94], ["O", 0.4131, 0.1894, 0.7673], ["O", 0.1037, 0.2727, 0.5864], ["O", 0.5021, 0.2528, 0.9465], ["O", 0.4143, 0.0943, 0.6892], ["O", 0.817, 0.0332, 0.5604], ["O", 0.822, 0.0871, 0.8011], ["Al", 0.0068, 0.2722, 0.6299], ["Al", 0.559, 0.1681, 0.7576], ["Al", 0.1516, 0.2576, 0.787], ["O", 0.3146, 0.0441, 0.9379], ["Al", 0.8336, 0.6215, 0.8944], ["Al", 0.3181, 0.1112, 0.7324], ["O", 0.7462, 0.3451, 0.961], ["O", 0.9793, 0.0219, 0.7349], ["O", 0.1897, 0.0195, 0.6962], ["O", 0.4831, 0.7006, 0.9325], ["O", 0.2643, 0.2578, 0.8225], ["O", 0.7603, 0.6176, 0.806], ["O", 0.7372, 0.5222, 0.7313], ["Al", 0.5377, 0.0071, 0.691], ["O", 0.365, 0.4063, 0.975], ["O", 0.737, 0.8408, 0.8087], ["Al", 0.8356, 0.6344, 0.6108], ["O", 0.027, 0.1445, 0.6566], ["Al", 0.1301, 0.6798, 0.9161], ["Al", 0.3253, 0.7078, 0.5727], ["Al", 0.8401, 0.952, 0.8298], ["O", 0.9976, 0.3984, 0.5149], ["Sc", 0.3403, 0.898, 0.8209], ["O", 0.3427, 0.5786, 0.5392], ["O", 0.8868, 0.2385, 0.8734], ["O", 0.9715, 0.3464, 0.9423], ["O", 0.2223, 0.3687, 0.5191], ["O", 0.1388, 0.6357, 0.9703], ["Al", 0.1415, 0.5022, 0.6882], ["O", 0.5117, 0.8399, 0.819], ["O", 0.2843, 0.2616, 0.9136], ["O", 0.034, 0.9429, 0.5169], ["O", 0.1672, 0.6975, 0.5759], ["O", 0.3454, 0.8277, 0.9746], ["O", 0.1396, 0.1363, 0.9776], ["Al", 0.0248, 0.2009, 0.8635], ["O", 0.0745, 0.3857, 0.657], ["O", 0.2708, 0.6815, 0.896], ["Sc", 0.1432, 0.8699, 0.5631], ["O", 0.8696, 0.7788, 0.6045], ["O", 0.5328, 0.46, 0.9108], ["Al", 0.938, 0.1238, 0.7718], ["O", 0.158, 0.9012, 0.8358], ["Al", 0.0966, 0.596, 0.6055], ["O", 0.1092, 0.0961, 0.8911], ["O", 0.0827, 0.3928, 0.7831], ["O", 0.347, 0.3524, 0.5979], ["O", 0.5485, 0.5646, 0.6689], ["O", 0.4586, 0.0222, 0.5194], ["O", 0.752, 0.5416, 0.5762], ["O", 0.866, 0.4743, 0.8923], ["O", 0.592, 0.1627, 0.8118], ["O", 0.2327, 0.0166, 0.5704], ["Al", 0.2055, 0.5165, 0.5337], ["O", 0.1803, 0.8693, 0.626], ["Sc", 0.7561, 0.8622, 0.566], ["O", 0.5245, 0.8677, 0.6657], ["O", 0.1886, 0.5656, 0.7374], ["O", 0.629, 0.6019, 0.9788], ["O", 0.6257, 0.733, 0.5851], ["O", 0.0434, 0.1682, 0.8098], ["O", 0.0356, 0.6605, 0.8023], ["O", 0.8794, 0.2926, 0.6007], ["Sc", 0.4213, 0.4866, 0.6351], ["Sc", 0.6198, 0.7072, 0.8314], ["Al", 0.2463, 0.3375, 0.8683], ["Al", 0.9626, 0.0295, 0.5517], ["Al", 0.9674, 0.8663, 0.7354], ["Al", 0.8206, 0.1937, 0.5609], ["O", 0.1683, 0.4813, 0.5861], ["Al", 0.3734, 0.9779, 0.5616], ["O", 0.3569, 0.8786, 0.8841], ["O", 0.6268, 0.1108, 0.664], ["O", 0.9707, 0.5014, 0.7239], ["O", 0.0951, 0.3355, 0.8712], ["Al", 0.4193, 0.006, 0.9002], ["O", 0.3089, 0.4588, 0.8898], ["O", 0.4488, 0.3172, 0.8584], ["Sc", 0.6134, 0.9697, 0.8079], ["O", 0.8384, 0.3683, 0.7881], ["O", 0.6826, 0.1744, 0.5874], ["O", 0.4173, 0.3797, 0.4789], ["O", 0.935, 0.9527, 0.874], ["Al", 0.21, 0.1442, 0.9298], ["O", 0.6917, 0.2869, 0.8886], ["Al", 0.9241, 0.8957, 0.6356], ["O", 0.4108, 0.842, 0.5831], ["Al", 0.1436, 0.7784, 0.6663], ["Al", 0.6321, 0.2643, 0.6763], ["O", 0.6235, 0.9531, 0.591], ["O", 0.407, 0.0655, 0.8487], ["O", 0.8806, 0.7335, 0.7413], ["O", 0.2724, 0.4531, 0.6647], ["O", 0.3184, 0.9794, 0.7619], ["Al", 0.5513, 0.1281, 0.5488], ["O", 0.5469, 0.9692, 0.9214], ["O", 0.1412, 0.181, 0.4883], ["O", 0.4493, 0.0861, 0.591], ["Al", 0.9061, 0.8292, 0.9085], ["Al", 0.016, 0.4387, 0.9001], ["Al", 0.1099, 0.7954, 0.8002], ["O", 0.378, 0.6532, 0.6237], ["O", 0.5341, 0.4895, 0.5764], ["Al", 0.7034, 0.052, 0.6209], ["Al", 0.8288, 0.3352, 0.9125], ["O", 0.6407, 0.4117, 0.8181], ["O", 0.4768, 0.583, 0.8436], ["O", 0.2744, 0.7884, 0.6954], ["Sc", 0.435, 0.7105, 0.6833], ["O", 0.7692, 0.3175, 0.5316], ["Al", 0.2333, 0.9006, 0.7281], ["Al", 0.5822, 0.5933, 0.9266], ["O", 0.5216, 0.317, 0.6433], ["O", 0.6139, 0.607, 0.5009], ["Al", 0.2077, 0.3555, 0.6215]]}, "definitions": "The barrier for holes is the channel's valence edge less the insulator's, and that for electrons is the insulator's conduction edge less the channel's. By our own rule, the glass's valence edge passes over one filled level for every 20 anions, which in oxides usually puts it 0.2 to 0.7 eV under the highest, and with nitrogen can put it further. Its conduction edge passes over up to as many empty levels that are spread over fewer than ten atoms.", "run_times": ["r²SCAN and HSE06 on the channel's crystal in our DFT code (8 atoms): 28 s on 16 vCPUs (AMD EPYC).", "melt, quench and vibrations of the glass with PET-MAD, 6 runs (125 atoms): 2,991 to 3,122 s each on 4 vCPUs (AMD EPYC).", "r²SCAN relaxation of the glass in our DFT code, 6 runs (125 atoms): 108 to 453 s each on 16 vCPUs (AMD EPYC, Intel Xeon).", "levels of the glass in our DFT code, once with HSE06 and twice with dielectric-dependent PBE0, 6 runs (125 atoms): 178 to 411 s each on 16 vCPUs (AMD EPYC, Intel Xeon).", "melt and quench of the insulator on the channel with PET-MAD, 10 runs (265 atoms): 677 to 1,438 s each on 16 vCPUs (AMD EPYC, Intel Xeon).", "r²SCAN relaxation of the stack in our DFT code, 10 runs (265 atoms): 158 to 316 s each on 16 vCPUs (AMD EPYC)."]}